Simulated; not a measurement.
{"formula": "ScTi2Zn3", "space_group": "P4/mmm", "property": "orbital make-up of the electronic states", "method": {"name": "r²SCAN, with Löwdin's projections of the states", "program": "our DFT code", "known_error": "In our tests on 61 crystals, our DFT code and VASP agreed within 0.05 eV on a centre and 1 point on a share nine times in ten, but another choice of orbitals often changes a share by 10 to 60% of itself, and typically moves a centre by 0.1 eV, or by 0.3 for an early metal's d and 0.7 for a metal's p."}, "notes": ["Our DFT code projects the states on free atoms' orbitals, made orthogonal by Löwdin's method, and our own script averages over energy, so counts and shares are approximate.", "A shell's centre is the mean energy of the middle 80% of its filled states, over all its element's atoms, and its marks are the means around their 10% and 90% points. Its count includes its share of the bonds, so a formally empty shell has one too.", "In our tests against measurement (in arXiv:1505.05245 and arXiv:2007.11150), r²SCAN put the d states of Zn and Cd 1.6 to 3.2 eV too high.", "Energies are from the Fermi level, and states are counted down to −17 eV. A shell may have gaps between its marks, so its centre is a mean and needn't be a level. Weight in a distant band can pull a mark far out, and the centre too.", "Densities of states are of both spins, and are converged to about 5%, except beside narrow peaks and in dips. Those at the Fermi level are averaged over about 0.1 eV, so beside a steep edge they take in its tail.", "The rest of the states lies in shells that aren't named, such as most elements' outer s, or in no orbital, as between the atoms. Most metals' empty p shells aren't projected on, so their neighbours' counts and shares take in part of that weight.", "The d shell of Sc is wide enough to take in part of the neighbours' states, so its weight in the filled states and at the Fermi level can be too high.", "The remaining notes are on the crystal's structure and ground state.", "r²SCAN can give a metal moments that are too large, or that the real one lacks, and can choose the wrong order."], "caution": "The crystal's structure or ground state is in some doubt; see the notes after the results.", "values": {"filled_shells": {"Sc 3d": {"electrons_per_atom": 2.2, "centre_eV": -1.63, "lower_mark_eV": -4.8, "upper_mark_eV": -0.3}, "Ti 3d": {"electrons_per_atom": 3.2, "centre_eV": -1.48, "lower_mark_eV": -4.5, "upper_mark_eV": -0.4}, "Zn 3d": {"electrons_per_atom": 9.9, "centre_eV": -7.32, "lower_mark_eV": -7.6, "upper_mark_eV": -7.1}}, "states_at_the_fermi_level_per_eV_per_atom": 0.42, "mean_states_per_eV_per_atom_in_ranges_from_the_fermi_level": {"−1.5 to 0 eV": 0.75, "−0.3 to 0 eV": 0.49, "0 to 0.3 eV": 0.44, "0 to 1.5 eV": 0.97}, "shares_at_the_fermi_level_percent": {"Ti 3d": 56, "Sc 3d": 26, "Zn 3d": 1, "the rest": 17}, "states_at_the_fermi_level_per_eV_per_atom_of_its_element": {"Sc 3d": 0.66, "Ti 3d": 0.7, "Zn 3d": 0.01}}, "structure": {"cell": {"a": 3.223, "c": 9.448}, "sites": [["Sc", "1a", 0, 0, 0], ["Ti", "2g", 0, 0, 0.3422], ["Zn", "1d", 0.5, 0.5, 0.5], ["Zn", "2h", 0.5, 0.5, 0.1827]], "relaxed_in": "r²SCAN", "starting_structure": "a calculated one from the Alexandria database"}, "ground_state": {"method": "r²SCAN", "program": "our DFT code", "energy_above_hull_meV_per_atom": 30, "magnetic_order": "antiferromagnetic"}, "notes_on_the_results": {"notes": ["Within 1.5 eV of the Fermi level the density of states, per eV and atom and averaged over about 0.1 eV, is highest (1.45) at +1.35 eV. Within 1.5 eV of the Fermi level it is lowest (0.40) at +0.10 eV.", "The remaining notes are on the crystal's structure and ground state.", "In its magnetic order, a distortion strains the crystal by up to 0.8%, which is averaged out in the structure that is given."]}, "run_times": {"this_property": ["Our DFT code, r²SCAN single point with density of states (12 atoms, 264 k-points, 1,470-point k-mesh for the density of states, spin-polarised): 39 s on 16 vCPUs (AMD EPYC)."]}}